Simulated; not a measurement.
{"formula": "RbCu2VS4", "space_group": "Ama2", "property": "point defect", "of": {"defect": "Cu on V's site"}, "method": {"name": "HSE06 supercell at one k-point, with the atoms held where r²SCAN left them after a search in PBEsol, and corrected for its size", "program": "VASP 6.6.1, with our DFT code for the band gap and the permittivities, and pydefect 0.10.1 for the correction"}, "notes": ["Charges from +2 to −4 were calculated, in a supercell of 64 atoms whose images lie 12.1 Å apart. There, at one mean-value k-point, away from Γ, VASP relaxed 23 defect structures with PBEsol, and then, with r²SCAN, the best at each charge that the defect held. A relaxation stops, often at its first step in the second functional, once it is predicted to gain under 4 meV more in the first or 8 meV in the second, and that gain is counted. One that runs out of steps may have up to 50 meV left. The size correction (after Kumagai and Oba) uses a static permittivity of 7.5 to 8.7 by axis.", "Where Cu has a partly filled d or f shell, its levels are less sure, since its structures and spins come from semilocal functionals, and a hybrid too can misplace such a shell.", "Each charge's spin was chosen at a k-point that splits degenerate levels, and in PBEsol unless another came close there, so a higher one may be the true one. Only the nearest neighbours are listed, so longer bonds may be left out.", "The remaining notes are on the crystal's structure and ground state.", "r²SCAN puts Cu's and Ag's filled d levels too high, so such a compound's gap is typically 0.6 to 1.1 eV too narrow, and can close."], "caution": "Some of these results are doubtful; see the notes after them.", "values": {"host_band_gap_eV": 2.15, "stable_charges": [1, -1, -2], "transition_levels": [{"charges": "+1/-1", "above_valence_band_eV": 0.7, "below_conduction_band_eV": 1.45}, {"charges": "-1/-2", "above_valence_band_eV": 1.53, "below_conduction_band_eV": 0.62}]}, "structure": {"cell": {"a": 7.404, "b": 18.397, "c": 5.391}, "sites": [["Rb", "4b", 0.25, 0.1826, 0], ["Cu", "4a", 0, 0, 0.2629], ["Cu", "4b", 0.25, 0.396, 0.2464], ["V", "4b", 0.25, 0.3934, 0.7468], ["S", "4b", 0.25, 0.2991, 0.5096], ["S", "4b", 0.25, 0.4927, 0.5137], ["S", "8c", 0.0095, 0.3942, 0.9814]], "relaxed_in": "r²SCAN", "starting_structure": "a measured one from the Crystallography Open Database"}, "ground_state": {"method": "r²SCAN", "program": "our DFT code", "energy_above_hull_meV_per_atom": 0, "magnetic_order": "none"}, "notes_on_the_results": {"notes": ["VASP then ran HSE06 on six of the defect's structures and on the perfect cell, with the atoms held. Those are the states that were stable in r²SCAN or might become so, with any other spin that lay lowest in PBEsol but that neither of the two could hold, and the hybrid hasn't tested any other charge. The valence-band top is the perfect cell's highest level, moved by r²SCAN's step from its k-point to the true top, and the gap of 2.1 eV is HSE06's by our DFT code.", "As the Fermi level rises through the gap, the defect's charge goes from +1 to −1, then −2. (+1/−1) lies 0.70 eV above the valence-band top and 1.45 eV below the conduction-band bottom. It takes more than one electron at once (negative U), and there the charge 0 lies 0.22 eV higher. (−1/−2) lies 1.53 eV above the valence-band top and 0.62 eV below the conduction-band bottom.", "Counting from the valence-band top, the study from r²SCAN's energies, in the same gap, has (+2/+1) at 0.06 eV; (+1/0) at 0.28 eV; (0/−1) at 0.81 eV; (−1/−2) at 1.71 eV. Not all of that study's levels are settled.", "At a charge of −2, with two unpaired electrons and 62% of the atoms' spin on one Cu and three S, it has 4 S at 2.23 to 2.41 Å and 1 Cu at 2.64 Å, where V had 4 S at 2.15 to 2.22 Å and 1 Cu at 2.70 Å, and lies 0.3 Å off the site. At a charge of −1, with three unpaired electrons and 67% of the atoms' spin on one Cu and four S, it has 4 S at 2.20 to 2.37 Å, where V had 4 S at 2.15 to 2.22 Å. At a charge of +1, with three unpaired electrons and 75% of the atoms' spin on four S and four Cu, it has 3 S at 2.13 to 2.27 Å and 2 Cu at 2.45 to 2.54 Å, where V had 4 S at 2.15 to 2.22 Å and 1 Cu at 2.70 Å (of which 1 S is now 2.69 Å away), and lies 0.6 Å off the site, and 2 S atoms have moved 0.9 to 1.0 Å off their sites, and two S have formed a bond of 2.06 Å.", "At a charge of −3, HSE06 leaves a force of 0.7 eV/Å, net of any in the perfect cell, on an atom of a localised state that misses being stable by 0.16 eV, so that state might gain up to some tenths of an eV by relaxing.", "In r²SCAN another spin lay about as low at a charge of +1. The hybrid may not have been run with that spin, so such a charge may be more stable than it seems here."], "on_the_method": {"known_error": "This sort of defect wasn't checked systematically, but donors' levels deeper than 0.1 eV were 0.3 eV from measured ones on average, and anion vacancies' 0.5 eV."}}, "run_times": {"this_property": ["Our DFT code, r²SCAN single point (16 atoms, 36 k-points): 36 s on 4 vCPUs (Intel Xeon Platinum 8259CL).", "Our DFT code, HSE06 single point with band energies (16 atoms, 48 k-points, bands at 1 k-point): 4.1 min on 16 vCPUs (AMD EPYC).", "Our DFT code, r²SCAN single point with band energies (16 atoms, 48 k-points, bands at 4 k-points): 18 s on 4 vCPUs (AMD EPYC).", "Our DFT code, r²SCAN DFPT Γ-point phonons, permittivity and Born charges with their ground state (16 atoms, 72 k-points, further k-points of its own for the field's response): 4.0 min on 4 vCPUs (AMD EPYC 9R45).", "pydefect, finite-size charge corrections, 31 runs: 2 to 3 s each on 4 vCPUs (AMD EPYC), summing to 73 s.", "Its runs, timed or not, include those on the perfect crystal, and the semilocal search for the defect's structures."]}}